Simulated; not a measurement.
{"material": "amorphous Co₅₄Fe₃₁Hf₁₅", "nominal_atomic_percent": {"Co": 54.0, "Fe": 31.0, "Hf": 15.0}, "how_its_cells_were_made": "The learned potential PET-OMat-S 1.0 cooled 4 melts of about 100 atoms (starting temperature 1800 to 2000 K) at 14 to 16 K/ps, with its pressure corrected to DFT's, to 45% of their starting temperature, and then to 300 K in a few ps. VASP, in r²SCAN at one k-point, with collinear spin from a ferromagnetic start, then relaxed each glass's atoms and volume at 0 K. So fast a quench leaves more disorder than a real glass has, and the composition may really crystallise or unmix.", "cell": "Number 4 of 4. One cell's values scatter about the glass's.", "atoms_in_the_cell": {"Co": 54, "Fe": 31, "Hf": 15}, "structure": {"method": "A learned potential's quench, relaxed in r²SCAN by VASP.", "cubic_cell_side_angstrom": 10.827, "positions_angstrom": {"Co": [[9.64, 7.22, 2.03], [9.42, 0.81, 10.07], [0.62, 10.73, 2.83], [7.69, 1.96, 4.03], [4.02, 8.82, 2.68], [9.61, 5.38, 3.44], [3.82, 8.11, 5.35], [3.3, 1.23, 8.18], [0.81, 4.42, 7.1], [9.09, 0.15, 3.33], [4.76, 1.63, 3.61], [6.29, 0.74, 5.49], [7.69, 2.79, 6.56], [3.52, 9.69, 0.38], [10.21, 8.78, 3.76], [2.56, 10.17, 6.22], [2.12, 9.3, 3.89], [1.82, 7.89, 9.93], [8.63, 3.54, 2.38], [7.17, 3.79, 8.61], [9.07, 3.23, 10.76], [2.97, 3.14, 4.44], [4.92, 4.8, 7.66], [10.09, 1.64, 1.65], [7.17, 10.38, 10.65], [4.71, 9.93, 7.31], [10.64, 1.9, 3.93], [6.92, 3.9, 0.34], [5.94, 8.22, 3.91], [2.56, 4.76, 2.53], [5.55, 1.88, 7.67], [7.85, 9.89, 4.93], [10.02, 0.2, 7.77], [9.39, 9.07, 6.5], [5.67, 6.21, 5.16], [4.83, 4.74, 0.98], [5.39, 1.31, 0.8], [3.98, 6.66, 3.51], [2.33, 4.01, 0.28], [0.02, 5.94, 5.41], [3.89, 1.29, 5.95], [5.72, 8.7, 0.69], [0.26, 9.56, 9.82], [0.14, 4.79, 9.72], [2.71, 7.98, 7.52], [7.96, 8.57, 2.86], [4.74, 4.56, 3.46], [1.12, 6.13, 0.58], [2.27, 0.89, 4.25], [6.42, 8.63, 6.27], [1.12, 8.05, 5.64], [7.16, 1.78, 9.76], [3.28, 3.38, 7.05], [7.85, 7.81, 0.14]], "Fe": [[1.59, 2.26, 2.23], [0.9, 4.11, 4.16], [6.3, 3.11, 2.5], [2.7, 10.02, 9.03], [4.49, 10.22, 4.65], [0.98, 0.89, 9.01], [2.91, 1.44, 10.65], [8.02, 7.43, 7.9], [0.8, 9.48, 7.54], [8.7, 5.48, 9.32], [4.94, 7.15, 7.39], [9.14, 1.06, 5.76], [9.26, 5.09, 7.01], [6.97, 5.5, 6.93], [1.38, 8.8, 1.4], [1.83, 3.14, 8.84], [5.08, 0.14, 9.55], [10.17, 7.38, 10.5], [0.48, 2.52, 10.7], [9.68, 3.51, 5.35], [8.99, 5.41, 0.85], [4.2, 8.21, 9.47], [8.97, 9.18, 9.19], [3.24, 0.25, 2.24], [7.83, 1.5, 1.22], [6.4, 8.78, 9.01], [3.83, 2.81, 1.82], [0.2, 10.39, 5.22], [0.13, 4.17, 1.68], [1.1, 0.22, 0.58], [7.64, 4.5, 4.49]], "Hf": [[9.45, 9.79, 1.08], [1.19, 6.8, 3.21], [5.48, 3.38, 5.5], [2.86, 5.64, 5.73], [6.37, 10.59, 2.66], [9.7, 2.75, 8.28], [2.91, 5.67, 8.97], [8.38, 7.09, 5.06], [6.08, 6.17, 9.85], [1.14, 1.89, 6.35], [0.08, 6.93, 7.92], [3.59, 6.89, 0.98], [4.7, 3.15, 9.75], [7.43, 0.06, 7.75], [6.74, 6.16, 2.32]]}}, "density": {"method": "The volume that VASP's r²SCAN gave after the learned potential's quench.", "known_error": "Against 31 measured amorphous metals it was 3% high on average, and its root-mean-square error in a change was 9%.", "g_per_cm3": 9.93}}